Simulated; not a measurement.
{"film": "amorphous In–Ga–Zn oxide (In:Ga:Zn = 3:2:1)", "defect": "an oxygen vacancy", "method": "Plane-wave PAW DFT in VASP 6.6.1, with the potentials In_d, Ga_d_GW, Zn, O and H, at 450 eV, in a periodic amorphous cell of about 72 metal atoms, made self-consistent at the one k-point (¼, ¼, ¼). Each run begins with a rough one in PBEsol, which in a charged cell gives a BRMIX warning, as it starts from neutral atoms. Every run is a single point at a structure that r²SCAN relaxed in our DFT code, in a cell that a learned potential had quenched. A defect's structure is a minimum from a search about one site. It needn't be the lowest there, nor its charge the stable one. The cell has one defect for about 100 O, and a uniform background cancels any charge. Its O are matched to the perfect film's by the least movement, which also names any vacant site, and a distance from the defect is from the nearest of that site and its H. The O K edge is the absorption of X-rays by one O's 1s electron, in the dipole approximation, as the mean of three polarisations. The cell is made self-consistent, without spin, with a whole 1s electron or half of one taken from that O and from the cell, in the meta-GGA r²SCAN or LAK. With that density held, the empty levels are found at four special k-points. A line's energy is its level, plus the cost in total energy of the whole hole in the same functional, plus one constant for each method, which puts crystalline ZnO's highest peak at 537.6 eV, the median of seven published spectra, which span 1.1 eV. Lines are Gaussians, 1 eV wide at half height, and there are no vibrations or excitations of a second electron. Everything is for 528 to 548 eV. The edge is where the cross-section first reaches 0.25 Mb, the mean energy is weighted by it, and a peak is a maximum that stands out by 3% of the highest. An initial-state shift is the depth of r²SCAN's 1s level with no hole, less the mean in the perfect cell. For that, the levels of the half of the atoms that lie furthest from the defect are aligned with the perfect cell's. The O is the hydroxyl's, or at a vacancy the one within 4 Å whose level the vacancy changes most, up or down. It's compared with the O at the same site of the perfect film. A film's spectrum would be the mean over all its O. In, Ga and Zn count as bonded to O within 2.65, 2.35 and 2.5 Å, and to H within 2.45, 2.2 and 2.25, and H to O within 1.3.", "film's_making": "The film is modelled by 8 cubic, periodic and stoichiometric cells of 174 atoms, with no surface and no hydrogen of their own. A learned potential cooled each from a melt, at 10 K/ps from 1,900 to 700 K, at no pressure. r²SCAN relaxed the cells to zero pressure, though a cube keeps a shear stress of about 1 GPa, and aged them: it put a vacancy (neutral, and +2) or a proton at each O, or a hydride beside each metal atom, relaxed, undid that and relaxed again, and kept any form that was over 0.04 eV lower with no O–O or metal–metal bond. A wider search can still find lower ones. A sputtered or ALD film isn't made so, and its structure may differ.", "known_errors": "At three sites in r²SCAN with a whole hole, a 3×3×3 mesh in place of the four k-points changed the cross-section by 1% on average, and moved the edge and peaks by at most 0.1 eV, though a faint peak can come or go. No larger cell was tried, and no second code has repeated a spectrum.", "lab_check": "Six measured peaks of crystalline β-Ga₂O₃, In₂O₃ and Mg(OH)₂ were compared with our nearest ones. On the scale that we had fixed beforehand, from the highest peaks of ZnO and MgO, r²SCAN's with a whole hole were 1.0 eV off on average, or 30% of the peaks' spacing, which misses our bar of 15%. That matched different peaks of MgO, so after seeing the spectra we set the scale here on ZnO alone. On it the miss is 0.5 eV (15%) with a whole hole in either functional, which is no fresh test. Half a hole does as well on the oxides, but gives no separate first peak in the hydroxide. The heights weren't checked, and we found no measured spectrum of a film like these or of a defect.", "series": "O K edges: oxygen vacancies in amorphous In–Ga–Zn oxide (In:Ga:Zn = 3:2:1)", "cell": {"name": "cell 6, site 85", "atoms_with_no_defect": "In36 Ga24 Zn12 O102", "side_Å": 13.09, "film's_density_g/cm³": 6.15}, "charge": "0", "metals_about_the_vacant_site_in_the_perfect_film": "In3", "atoms_within_4_Å_of_the_defect_or_described_below,_by_their_numbers_in_this_cell,_xyz_in_Å": "the vacant site: 0.00 0.00 0.00; In 3: -0.73 0.65 1.38; In 18: 0.91 -1.73 -0.34; In 2: -0.53 1.46 -1.70; O 130: -1.33 2.34 0.14; O 160: -0.17 -1.84 -2.10; O 142: 2.74 -0.77 -0.32; O 154: -2.33 0.30 -1.71; Ga 48: -1.96 -1.52 -1.70; O 80: 0.47 -2.86 1.42; O 103: 1.34 2.42 -1.70; O 121: -2.31 -2.29 -0.09; O 115: 0.32 2.38 2.28; O 118: -2.91 0.33 1.67; Ga 40: 3.23 -0.07 1.26; Zn 63: 0.86 -1.65 2.99; O 137: -0.54 -0.29 3.50; O 101: 2.88 1.81 1.06; Ga 37: 2.88 2.27 -0.76; Ga 53: -3.32 -1.40 1.20; O 77: 2.58 -0.70 2.84; O 139: -0.57 0.86 -3.80", "about_this_form": ["In r²SCAN this form's highest filled level lies 0.3 to 0.7 eV under the conduction edge. "], "O": "atom 154", "is": "the most changed O within 4 Å", "neighbours_(and_how_many_O_each_metal_has)": "Ga at 1.86 Å (4 O), Zn at 1.92 Å (4 O), In at 2.15 Å (5 O)", "from_the_defect_Å": 2.91, "in_the_perfect_film": "Ga at 1.85 Å (4 O), Zn at 1.89 Å (4 O), In at 2.17 Å (6 O)", "moved_from_there_Å": 0.05, "initial-state_shift_in_r²SCAN_eV": 0.09, "of_which_the_change_from_the_perfect_film_eV": 0.28, "absorption_in_the_perfect_film": {"cross-section_in_Mb_at_every_0.5_eV_from_528_eV": {"r²SCAN, whole hole": "0.00 0.00 0.00 0.00 0.00 0.01 0.04 0.10 0.23 0.42 0.60 0.74 0.79 0.90 1.13 1.21 1.01 0.84 0.74 0.65 0.61 0.58 0.54 0.54 0.51 0.46 0.42 0.45 0.52 0.49 0.41 0.37 0.37 0.38 0.36 0.34 0.32 0.30 0.30 0.35 0.38", "r²SCAN, half a hole": "0.00 0.00 0.00 0.00 0.01 0.04 0.09 0.17 0.27 0.37 0.48 0.59 0.69 0.81 1.04 1.19 1.14 1.14 1.04 0.92 0.86 0.76 0.70 0.67 0.62 0.56 0.56 0.62 0.64 0.58 0.52 0.49 0.47 0.46 0.42 0.38 0.35 0.33 0.37 0.40 0.40", "LAK, whole hole": "0.00 0.00 0.00 0.00 0.00 0.01 0.04 0.12 0.26 0.45 0.61 0.72 0.75 0.88 1.13 1.21 1.00 0.81 0.68 0.60 0.58 0.55 0.51 0.51 0.49 0.45 0.41 0.44 0.51 0.49 0.41 0.36 0.36 0.37 0.37 0.34 0.31 0.29 0.29 0.34 0.36"}, "peaks_in_eV_(and_Mb)": {"r²SCAN, whole hole": "535.3 (1.22), 542.1 (0.52)", "r²SCAN, half a hole": "535.5 (1.19), 541.8 (0.64)", "LAK, whole hole": "535.3 (1.22), 542.1 (0.52)"}, "edge_eV": {"r²SCAN, whole hole": 532.06, "r²SCAN, half a hole": 531.9, "LAK, whole hole": 531.97}, "mean_energy_eV": {"r²SCAN, whole hole": 538.55, "r²SCAN, half a hole": 538.84, "LAK, whole hole": 538.5}}, "absorption_with_the_defect": {"cross-section_in_Mb_at_every_0.5_eV_from_528_eV": {"r²SCAN, whole hole": "0.00 0.00 0.00 0.00 0.00 0.01 0.08 0.23 0.40 0.47 0.55 0.63 0.65 0.71 0.90 1.13 1.12 0.95 0.85 0.69 0.58 0.57 0.54 0.48 0.45 0.46 0.47 0.46 0.47 0.46 0.41 0.40 0.44 0.47 0.43 0.37 0.35 0.34 0.33 0.35 0.35", "r²SCAN, half a hole": "0.00 0.00 0.00 0.00 0.02 0.07 0.18 0.35 0.43 0.44 0.48 0.53 0.58 0.69 0.91 1.11 1.09 1.13 1.13 0.94 0.87 0.79 0.67 0.59 0.56 0.59 0.59 0.59 0.58 0.52 0.49 0.52 0.57 0.55 0.48 0.43 0.40 0.38 0.40 0.40 0.38", "LAK, whole hole": "0.00 0.00 0.00 0.00 0.00 0.02 0.09 0.25 0.41 0.48 0.58 0.63 0.62 0.69 0.89 1.11 1.08 0.93 0.80 0.63 0.55 0.55 0.50 0.43 0.43 0.45 0.47 0.46 0.47 0.46 0.40 0.39 0.43 0.46 0.43 0.37 0.34 0.32 0.32 0.34 0.34"}, "peaks_in_eV_(and_Mb)": {"r²SCAN, whole hole": "535.7 (1.16), 544.5 (0.47)", "r²SCAN, half a hole": "535.6 (1.12), 536.7 (1.17), 544.1 (0.57)", "LAK, whole hole": "535.7 (1.13), 542.1 (0.48), 544.5 (0.46)"}, "edge_eV": {"r²SCAN, whole hole": 531.56, "r²SCAN, half a hole": 531.21, "LAK, whole hole": 531.51}, "mean_energy_eV": {"r²SCAN, whole hole": 538.66, "r²SCAN, half a hole": 538.86, "LAK, whole hole": 538.62}}, "change_from_the_perfect_film_eV": {"edge": {"r²SCAN, whole hole": -0.5, "r²SCAN, half a hole": -0.68, "LAK, whole hole": -0.46}, "mean energy": {"r²SCAN, whole hole": 0.11, "r²SCAN, half a hole": 0.02, "LAK, whole hole": 0.12}}, "run_times": ["r²SCAN ground state, with core levels and field gradients, in VASP, 2 runs (173 to 174 atoms): 574 to 1,103 s each on 16 vCPUs (AMD EPYC, Intel Xeon).", "r²SCAN single point with a core hole, and its absorption at that density, in VASP, 2 runs (173 to 174 atoms): 2,310 to 2,404 s each on 16 vCPUs (AMD EPYC).", "r²SCAN single point with half a core hole, and its absorption at that density, in VASP, 2 runs (173 to 174 atoms): 3,121 to 3,204 s each on 16 vCPUs (Intel Xeon).", "LAK single point with a core hole, and its absorption at that density, in VASP, 2 runs (173 to 174 atoms): 1,672 to 3,176 s each on 16 vCPUs (AMD EPYC).", "LAK ground state, with core levels and field gradients, in VASP, 2 runs (173 to 174 atoms): 831 to 946 s each on 16 vCPUs (AMD EPYC)."]}